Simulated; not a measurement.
{"title": "GeCl₂ leaving (*Ge)₂(*GeCl)GeCl, with its neighbour's Cl, on bare Ge(100), with buckled dimers (p(2×2)) (after 1 Cl₂)", "sort": "elimination of a divalent product", "process": "chemical etching, by neutral molecules or atoms in a vacuum, with no ions, light or solvent", "equation": "(*Ge)₂(*GeCl)GeCl → the surface without it + GeCl₂(g)", "notation": "A star marks an atom that is bound to the rest of the solid, a dot a dangling bond, and (g) one molecule or atom in the gas.", "surface": "bare Ge(100), with buckled dimers (p(2×2)). The surface had already been through *Ge + *Ge + Cl₂(g) → *Ge–Cl + *Ge–Cl. Each earlier step gave the lowest such product that a search found, whatever its barrier.", "series": [{"series": "A surface atom takes its neighbour's end group and leaves with two (the earlier steps: 1 × Cl₂; the group that moves: Cl)", "what_changes": "the surface and its site", "here": "bare Ge(100), with buckled dimers (p(2×2)); Ge"}, {"series": "A surface atom takes its neighbour's end group and leaves with two (the surface: bare Ge(100), with buckled dimers (p(2×2)); the earlier steps: 1 × X₂; the group that moves: X; the atom: Ge)", "what_changes": "the halogen X", "here": "Cl"}], "method": {"slab": "The slab was cut from the bulk crystal, with 7 atomic layers and an H-capped back. The lowest 2 layers and their H are held. For this record DFT relaxed all but the 32 held atoms of the slab's 74 (Ge₅₆H₁₆Cl₂), in a periodic cell of 11.31 by 11.31 Å at 90° (1.28 nm²) that is 25 Å high.", "dft": "Plane-wave PAW DFT, with a cutoff of 510 eV (around which the plane waves fade out), a 2×2 mesh of k-points shifted from Γ by 0.5 and 0.5 of a step, Gaussian smearing of 0.01 eV and a dipole correction. Each gas is one molecule in a box, at the same cutoff. Structures were converged on r²SCAN+rVV10's own forces, to 0.03 eV/Å unless a doubt says otherwise, by our optimiser, in which a learned potential only chooses the next point. Each energy is then a single point with a search for lower electronic states, magnetic ones included. The values in HSE06-D3(BJ), rev-vdW-DF2 and RPBE are such single points on r²SCAN+rVV10's structures, and not those methods' own minima or saddles. RPBE has no dispersion term, so can put a state that dispersion binds, as it does a large adsorbed molecule, far too high.", "search": "Paths were searched with the potential PET-MAD (PET-MAD-S 1.6, learned from r²SCAN without spin), with D3(BJ) added. From 3 choices of reacting atoms it relaxed 97 poses with the bonds half made, tried to climb from 8 of them to saddles, and drove the bonds from 26 other starts, and found 2 paths, repeats included. The choices were of these sorts: directly; with the two other neighbours drawn together; with the giver drawn towards the vacancy. 4 of the lowest paths were then tried in DFT. The record gives the lowest, preferring those without side reactions. Each saddle has a negative curvature in DFT, and was followed down on both sides. A lower path, or another reaction altogether, may exist. Beside those counts, a second search from 27 new starts, with another learned potential, offered DFT two further paths. The lowest product was also sought by a second search, from new starts.", "zero_point_terms": "They are harmonic, from the vibrations of 15 atoms at and around the reacting bonds, with all the others held.", "warnings": "The optimiser's points go through the program's interface for dynamics, which can warn of a trajectory's energy whenever the search jumps to an unrelated structure. A real change of electronic state at a given structure shows against its single point, and is then listed as a doubt."}, "known_errors": ["Against seven measured activation energies of eliminations from silanes, halodisilanes and germanes in the gas, r²SCAN+rVV10 with zero-point terms was off by 0.18 eV on average (8%), and missed our mark on the changes between like reactions (0.28 eV off, or about 100% of their mean size). On those molecules ωB97M-V (7%) and CCSD(T) (5%) met our marks. Taking SiF₂, SiCl₂, GeCl₂ or GeBr₂ out of a whole dimer on a perfect (100) terrace needed about twice the energy that their measured desorption temperatures imply (2.1 eV or 93% more, for an assumed prefactor of 10¹⁴ per second), which missed our mark, so a real face probably loses them by another route.", "In a random 44 steps with a whole barrier, a harder search from another seed moved that by a mean 0.04 eV (3%), and lowered no highest saddle by over 0.05 eV, but in two it found only a barrier 0.3 or 0.5 eV (5 or 48%) higher. Of eight with a partial or stray path, it lowered one by 1.05 eV (75% of those barriers' mean). Of 11 with no barrier, it gave a saddle in one. ", "Energies are electronic ones, extrapolated to no smearing, with no zero-point, thermal or entropy terms and no spin–orbit coupling. They hold for this slab and coverage, and the slab's size wasn't varied for this case.", "A surface that earlier steps prepared may not be in its lowest form. "], "doubts": ["This takes an atom from a perfect terrace, and leaves its neighbour stranded beside the vacancy. On a real face that neighbour can move away, and atoms at steps and defects can leave first, which weren't calculated.", "The p(2×2) buckling stands in for the real face's closely related c(4×2).", "Some of these results are doubtful; see the notes after them."], "reacting_bonds": {"mechanism_searched": "The reacting Ge atom takes Cl from a neighbour to which it's bonded, and parts from all three of its neighbours. It may rest on others before it desorbs.", "site_and_mechanism": "with the two other neighbours drawn together", "bonds_to_form": ["Ge50–Cl74"], "bonds_to_break": ["Ge53–Cl74", "Ge50–Ge42", "Ge50–Ge47", "Ge50–Ge53"], "pairs_that_the_search_drew_together": ["Ge42–Ge47"]}, "outcome": "Three saddles were found on the path. The step's largest rise is from the surface before the step to the products apart. The group first moves to another site (Ge49–Ge50 and Ge52–Cl74 formed), so the saddles are those of that move, and not of its leaving.", "values": [{"quantity": "barrier, for a move to another site", "definition": "The energy of saddle 3 less that of the surface before the step. It's the path's largest rise from a minimum to a later saddle. The path itself starts 0.11 eV above the latter, and no barrier between those two was calculated.", "eV": {"r²SCAN+rVV10": 2.47, "HSE06-D3(BJ)": 2.58, "rev-vdW-DF2": 1.85, "RPBE": 1.75}, "agreement": "The slab's 3 methods with dispersion span 0.73 eV, or 30% of r²SCAN+rVV10's value.", "zero_point_term_to_add_eV": {"r²SCAN+rVV10": -0.05}}, {"quantity": "reverse barrier, for a move to another site", "definition": "The energy of saddle 1 less that of intermediate 1. It's the largest such rise on the way back from the path's end.", "eV": {"r²SCAN+rVV10": 0.64, "HSE06-D3(BJ)": 0.7, "rev-vdW-DF2": 0.48, "RPBE": 0.58}, "agreement": "The slab's 3 methods with dispersion span 0.22 eV, or 34% of r²SCAN+rVV10's value.", "zero_point_term_to_add_eV": {"r²SCAN+rVV10": -0.01}}, {"quantity": "largest rise", "definition": "Each method's own largest rise from one state to a later one, between the reactants and the products, among the states that it calculated. In r²SCAN+rVV10 it's from the surface before the step to the products apart.", "eV": {"r²SCAN+rVV10": 3.84, "HSE06-D3(BJ)": 4.03, "rev-vdW-DF2": 2.98, "RPBE": 2.37}, "agreement": "The slab's 3 methods with dispersion span 1.05 eV, or 27% of r²SCAN+rVV10's value.", "zero_point_term_to_add_eV": {"r²SCAN+rVV10": -0.07}}, {"quantity": "reaction energy", "definition": "The energy of the products apart less that of the surface before the step. It's negative where the step releases energy. The surface after is the lowest of 3 relaxed forms.", "eV": {"r²SCAN+rVV10": 3.84, "HSE06-D3(BJ)": 4.03, "rev-vdW-DF2": 2.98, "RPBE": 2.37}, "agreement": "The slab's 3 methods with dispersion agree on the sign, and span 1.05 eV, or 27% of r²SCAN+rVV10's value. RPBE, without dispersion, has the same sign as r²SCAN+rVV10.", "zero_point_term_to_add_eV": {"r²SCAN+rVV10": -0.07}}, {"quantity": "reaction energy before anything leaves, for a move to another site, with further reactions", "definition": "The energy of the path's end less that of the surface before the step. It isn't that of the equation as written, since other bonds have changed too (in the path's end, Ge52–Cl74 formed).", "eV": {"r²SCAN+rVV10": 2.28, "HSE06-D3(BJ)": 2.38, "rev-vdW-DF2": 1.63, "RPBE": 1.56}, "agreement": "The slab's 3 methods with dispersion agree on the sign, and span 0.75 eV, or 33% of r²SCAN+rVV10's value. RPBE, without dispersion, has the same sign as r²SCAN+rVV10.", "zero_point_term_to_add_eV": {"r²SCAN+rVV10": -0.05}}, {"quantity": "desorption energy of what leaves, with further reactions", "definition": "The energy of the products apart less that of the path's end. It includes the surface's relaxation afterwards, and no barrier to it was searched for. It isn't that of the equation as written, since other bonds have changed too (in the path's end, Ge52–Cl74 formed).", "eV": {"r²SCAN+rVV10": 1.57, "HSE06-D3(BJ)": 1.65, "rev-vdW-DF2": 1.35, "RPBE": 0.81}, "agreement": "The slab's 3 methods with dispersion agree on the sign, and span 0.30 eV, or 19% of r²SCAN+rVV10's value. RPBE, without dispersion, has the same sign as r²SCAN+rVV10.", "zero_point_term_to_add_eV": {"r²SCAN+rVV10": -0.03}}], "notes": ["Where two minima follow each other on the path, the saddle between them wasn't located. They can differ in conformation or in bonding.", "A separate search over sites and conformers found no product of this equation alone that lies more than 0.05 eV below this path's.", "The first search's path had its top at +2.47 eV from the surface before the step in r²SCAN+rVV10, and a saddle at which none of the step's bonds was clearly changing. So the search was repeated from another seed. That gave no path, so this record gives the first.", "No rate is given, since the barrier or the vibrations that were calculated don't support one.", "HSE06-D3(BJ)'s values are less sure, since the program warned of saddle 2 (dispersion reference change)."], "states": {"about": "All of these are r²SCAN+rVV10's, unless a key names another method. An atom's number is its place in the cell, and a bonded neighbour is any atom within about 1.3 times the sum of the covalent radii, which at a saddle can be a mere contact. Energies count from the surface before the step, with any arriving gas far away. An imaginary wavenumber is from DFT's curvature along a direction that the optimiser's model gave, so its size is a lower limit. Bader's charges are left out where their basins were doubtful, and on a slab with covalent bonds between like atoms, where their signs can mislead. Löwdin's are on another scale, and are too positive by the electrons that their orbitals miss, as their mean shows. A slab's gap and edges are those of the whole thin slab at its k-points, surface states and underside included, so they aren't the material's own. Those points omit Γ, so they can overstate even the slab's gap, and serve only to compare states. Where a molecule has no bound empty level, its LUMO is a state of its box. The dipole is the whole cell's, and is positive where its positive end is on top.", "in_order": [{"state": "the surface before the step", "is": "a minimum", "energy_eV": 0.0, "lengths_Å": {"Ge50–Cl74": 3.79, "Ge53–Cl74": 2.18, "Ge50–Ge42": 2.46, "Ge50–Ge47": 2.46, "Ge50–Ge53": 2.53, "Ge42–Ge47": 4.01}, "bonded_neighbours_Å": {"Ge42": "Ge49 2.44, Ge50 2.46, Ge34 2.47, Ge37 2.49", "Ge47": "Ge55 2.44, Ge50 2.46, Ge39 2.47, Ge38 2.49", "Ge50": "Cl73 2.18, Ge47 2.46, Ge42 2.46, Ge53 2.53", "Ge53": "Cl74 2.18, Ge45 2.46, Ge46 2.46, Ge50 2.53", "Cl74": "Ge53 2.18"}, "loewdin_charges_e": {"Ge42": -0.02, "Ge47": -0.02, "Ge50": 0.32, "Ge53": 0.29, "Cl74": -0.25, "mean of all atoms": 0.03}, "gap_eV": {"r²SCAN+rVV10": 0.59, "HSE06-D3(BJ)": 0.95}, "band_edges_from_the_vacuum_eV": {"r²SCAN+rVV10": {"highest_filled": -5.53, "lowest_empty": -4.94}, "HSE06-D3(BJ)": {"highest_filled": -5.68, "lowest_empty": -4.73}}, "dipole_e_Å": -0.51}, {"state": "the path's start", "is": "a minimum", "energy_eV": 0.11, "lengths_Å": {"Ge50–Cl74": 3.83, "Ge53–Cl74": 2.18, "Ge50–Ge42": 2.46, "Ge50–Ge47": 2.46, "Ge50–Ge53": 2.52, "Ge42–Ge47": 4.13}}, {"state": "saddle 1", "is": "a saddle", "energy_eV": 0.96, "lengths_Å": {"Ge50–Cl74": 3.84, "Ge53–Cl74": 2.72, "Ge50–Ge42": 2.46, "Ge50–Ge47": 2.45, "Ge50–Ge53": 2.52, "Ge42–Ge47": 4.18}, "angles_deg": {"Ge53–Cl74–Ge50": 41, "Ge42–Ge50–Cl74": 88, "Ge47–Ge50–Cl74": 146, "Ge53–Ge50–Cl74": 45}, "imaginary_wavenumber_per_cm": 109, "bonded_neighbours_Å": {"Ge42": "Ge50 2.46, Ge34 2.47, Ge37 2.47, Ge49 2.52", "Ge47": "Ge55 2.44, Ge50 2.45, Ge39 2.47, Ge38 2.48", "Ge50": "Cl73 2.18, Ge47 2.45, Ge42 2.46, Ge53 2.52", "Ge53": "Ge45 2.42, Ge46 2.51, Ge50 2.52, Cl74 2.72", "Cl74": "Ge52 2.51, Ge53 2.72"}, "loewdin_charges_e": {"Ge42": 0.0, "Ge47": -0.02, "Ge50": 0.32, "Ge53": 0.23, "Cl74": -0.26, "mean of all atoms": 0.03}, "gap_eV": {"r²SCAN+rVV10": 0.72, "HSE06-D3(BJ)": 1.07}, "dipole_e_Å": -0.5, "other_bonds_since_the_reactants": "Ge52–Cl74 formed"}, {"state": "intermediate 1", "is": "a minimum", "energy_eV": 0.33, "lengths_Å": {"Ge50–Cl74": 5.6, "Ge53–Cl74": 4.74, "Ge50–Ge42": 2.47, "Ge50–Ge47": 2.45, "Ge50–Ge53": 2.51, "Ge42–Ge47": 4.23}, "bonded_neighbours_Å": {"Ge42": "Ge37 2.46, Ge50 2.47, Ge34 2.47, Ge49 2.52", "Ge47": "Ge55 2.44, Ge50 2.45, Ge39 2.46, Ge38 2.49", "Ge50": "Cl73 2.18, Ge47 2.45, Ge42 2.47, Ge53 2.51", "Ge53": "Ge45 2.41, Ge46 2.41, Ge50 2.51", "Cl74": "Ge52 2.20"}, "loewdin_charges_e": {"Ge42": 0.01, "Ge47": -0.02, "Ge50": 0.32, "Ge53": 0.2, "Cl74": -0.27, "mean of all atoms": 0.03}, "gap_eV": {"r²SCAN+rVV10": 0.5, "HSE06-D3(BJ)": 0.84}, "dipole_e_Å": -0.58, "other_bonds_since_the_reactants": "Ge52–Cl74 formed"}, {"state": "intermediate 2", "is": "a minimum", "energy_eV": 1.86, "lengths_Å": {"Ge50–Cl74": 4.09, "Ge53–Cl74": 3.92, "Ge50–Ge42": 2.46, "Ge50–Ge47": 3.91, "Ge50–Ge53": 2.75, "Ge42–Ge47": 2.73}, "other_bonds_since_the_reactants": "Ge49–Ge50 and Ge52–Cl74 formed, and Ge42–Ge49 parted"}, {"state": "saddle 2", "is": "a saddle", "energy_eV": 2.3, "lengths_Å": {"Ge50–Cl74": 2.69, "Ge53–Cl74": 3.59, "Ge50–Ge42": 3.21, "Ge50–Ge47": 4.41, "Ge50–Ge53": 2.67, "Ge42–Ge47": 2.99}, "angles_deg": {"Ge53–Cl74–Ge50": 48, "Ge42–Ge50–Cl74": 126, "Ge47–Ge50–Cl74": 153, "Ge53–Ge50–Cl74": 84}, "imaginary_wavenumber_per_cm": 43, "bonded_neighbours_Å": {"Ge42": "Ge37 2.45, Ge34 2.48, Ge49 2.59, Ge47 2.99", "Ge47": "Ge39 2.50, Ge38 2.52, Ge55 2.55, Ge42 2.99", "Ge50": "Cl73 2.17, Cl74 2.69, Ge49 2.57, Ge53 2.67", "Ge53": "Ge45 2.47, Ge46 2.57, Ge50 2.67", "Cl74": "Ge52 2.33, Ge50 2.69"}, "loewdin_charges_e": {"Ge42": -0.01, "Ge47": -0.01, "Ge50": 0.46, "Ge53": 0.01, "Cl74": -0.21, "mean of all atoms": 0.03}, "gap_eV": {"r²SCAN+rVV10": 0.32, "HSE06-D3(BJ)": 0.51}, "dipole_e_Å": -0.47, "other_bonds_since_the_reactants": "Ge49–Ge50 and Ge52–Cl74 formed"}, {"state": "intermediate 3", "is": "a minimum", "energy_eV": 2.29, "lengths_Å": {"Ge50–Cl74": 2.52, "Ge53–Cl74": 3.58, "Ge50–Ge42": 3.39, "Ge50–Ge47": 4.58, "Ge50–Ge53": 2.69, "Ge42–Ge47": 3.02}, "other_bonds_since_the_reactants": "Ge49–Ge50 and Ge52–Cl74 formed"}, {"state": "saddle 3", "is": "a saddle", "energy_eV": 2.47, "lengths_Å": {"Ge50–Cl74": 2.52, "Ge53–Cl74": 4.11, "Ge50–Ge42": 3.8, "Ge50–Ge47": 5.21, "Ge50–Ge53": 3.68, "Ge42–Ge47": 3.72}, "angles_deg": {"Ge53–Cl74–Ge50": 62, "Ge42–Ge50–Cl74": 112, "Ge47–Ge50–Cl74": 132, "Ge53–Ge50–Cl74": 81}, "imaginary_wavenumber_per_cm": 20, "bonded_neighbours_Å": {"Ge42": "Ge37 2.41, Ge34 2.44, Ge49 2.46", "Ge47": "Ge55 2.48, Ge39 2.51, Ge38 2.54", "Ge50": "Cl73 2.19, Cl74 2.52, Ge49 2.61", "Ge53": "Ge45 2.48, Ge46 2.52", "Cl74": "Ge52 2.35, Ge50 2.52"}, "loewdin_charges_e": {"Ge42": 0.13, "Ge47": -0.1, "Ge50": 0.41, "Ge53": 0.13, "Cl74": -0.17, "mean of all atoms": 0.03}, "gap_eV": {"r²SCAN+rVV10": 0.48, "HSE06-D3(BJ)": 0.76}, "dipole_e_Å": -0.49, "other_bonds_since_the_reactants": "Ge49–Ge50 and Ge52–Cl74 formed"}, {"state": "intermediate 4", "is": "a minimum", "energy_eV": 2.17, "lengths_Å": {"Ge50–Cl74": 2.57, "Ge53–Cl74": 4.44, "Ge50–Ge42": 4.4, "Ge50–Ge47": 6.4, "Ge50–Ge53": 4.82, "Ge42–Ge47": 3.7}, "other_bonds_since_the_reactants": "Ge49–Ge50 and Ge52–Cl74 formed"}, {"state": "the path's end", "is": "a minimum", "energy_eV": 2.28, "lengths_Å": {"Ge50–Cl74": 2.58, "Ge53–Cl74": 4.51, "Ge50–Ge42": 4.44, "Ge50–Ge47": 6.4, "Ge50–Ge53": 5.74, "Ge42–Ge47": 3.44}, "bonded_neighbours_Å": {"Ge42": "Ge37 2.43, Ge34 2.45, Ge49 2.50", "Ge47": "Ge55 2.50, Ge39 2.51, Ge38 2.55", "Ge50": "Cl73 2.21, Cl74 2.58, Ge49 2.60", "Ge53": "Ge45 2.47, Ge46 2.47", "Cl74": "Ge52 2.34, Ge50 2.58"}, "loewdin_charges_e": {"Ge42": 0.09, "Ge47": -0.06, "Ge50": 0.38, "Ge53": 0.15, "Cl74": -0.18, "mean of all atoms": 0.03}, "gap_eV": {"r²SCAN+rVV10": 0.36, "HSE06-D3(BJ)": 0.61}, "dipole_e_Å": -0.33, "other_bonds_since_the_reactants": "Ge49–Ge50 and Ge52–Cl74 formed"}, {"state": "the surface after the step", "is": "a minimum", "lengths_Å": {"Ge42–Ge47": 4.06}, "bonded_neighbours_Å": {"Ge42": "Ge37 2.42, Ge49 2.45, Ge34 2.45", "Ge47": "Ge55 2.46, Ge39 2.51, Ge38 2.55", "Ge53": "Ge46 2.46, Ge45 2.48"}, "loewdin_charges_e": {"Ge42": 0.15, "Ge47": -0.11, "Ge53": 0.15, "mean of all atoms": 0.03}, "gap_eV": {"r²SCAN+rVV10": 0.68, "HSE06-D3(BJ)": 1.01}, "band_edges_from_the_vacuum_eV": {"r²SCAN+rVV10": {"highest_filled": -5.02, "lowest_empty": -4.34}, "HSE06-D3(BJ)": {"highest_filled": -5.1, "lowest_empty": -4.09}}, "dipole_e_Å": -0.13}, {"state": "the leaving gas", "is": "a molecule of GeCl₂", "lengths_Å": {"Ge50–Cl74": 2.18}, "bonded_neighbours_Å": {"Ge50": "Cl73 2.18, Cl74 2.18", "Cl74": "Ge50 2.18"}, "loewdin_charges_e": {"Ge50": 0.61, "Cl74": -0.23, "mean of all atoms": 0.05}, "homo_lumo_gap_eV": {"r²SCAN+rVV10": 3.62, "HSE06-D3(BJ)": 4.37}}]}, "structures": {"about": "Positions in Å of the reacting groups and the atoms that hold them, with the vacuum along +z. The minima and saddles are r²SCAN+rVV10's. The slab is periodic in its plane, so two bonded atoms may be printed a cell apart.", "the path's start": "Ge34 5.65 8.48 12.73; Ge37 8.45 5.68 12.45; Ge38 11.34 8.46 12.45; Ge39 8.49 11.32 12.66; Ge42 7.05 6.91 14.06; Ge45 9.85 4.31 14.00; Ge46 12.75 7.24 14.04; Ge47 9.96 9.85 13.98; Ge49 6.00 5.29 15.67; Ge50 8.98 7.95 15.19; Ge52 7.68 3.63 14.88; Ge53 10.82 6.23 15.19; Ge55 12.09 10.63 14.88; Cl73 8.52 8.53 17.24; Cl74 11.27 5.67 17.25", "saddle 1": "Ge34 5.64 8.50 12.72; Ge37 8.37 5.75 12.31; Ge38 11.31 8.40 12.52; Ge39 8.48 11.35 12.72; Ge42 7.00 6.90 14.01; Ge45 9.81 4.35 13.66; Ge46 12.81 7.20 14.16; Ge47 9.95 9.85 14.01; Ge49 6.01 5.35 15.73; Ge50 8.92 7.93 15.14; Ge52 7.94 3.79 15.13; Ge53 10.70 6.15 15.00; Ge55 12.09 10.64 14.89; Cl73 8.53 8.40 17.24; Cl74 9.56 4.57 16.89", "saddle 2": "Ge34 5.67 8.52 12.69; Ge37 8.59 5.76 12.41; Ge38 11.26 8.44 12.55; Ge39 8.45 11.24 12.67; Ge42 7.43 7.29 13.93; Ge45 9.96 4.33 13.87; Ge46 12.50 7.05 14.19; Ge47 9.51 9.44 14.05; Ge49 6.39 5.42 15.39; Ge50 8.60 5.95 16.59; Ge52 7.94 3.45 14.94; Ge53 11.09 5.54 15.71; Ge55 11.75 10.42 14.78; Cl73 8.51 6.99 18.50; Cl74 8.66 3.32 17.15", "saddle 3": "Ge34 5.60 8.56 12.67; Ge37 8.61 5.72 12.43; Ge38 11.30 8.44 12.58; Ge39 8.54 11.23 12.73; Ge42 6.99 6.90 13.78; Ge45 9.95 4.37 13.99; Ge46 12.61 7.07 14.15; Ge47 9.62 9.50 14.18; Ge49 6.14 5.22 15.38; Ge50 7.92 5.64 17.24; Ge52 7.89 3.43 14.95; Ge53 11.27 5.61 15.70; Ge55 11.83 10.45 14.77; Cl73 6.90 5.75 19.18; Cl74 8.35 3.15 17.24", "the path's end": "Ge34 5.62 8.55 12.68; Ge37 8.59 5.73 12.46; Ge38 11.29 8.44 12.57; Ge39 8.51 11.24 12.72; Ge42 7.15 7.06 13.89; Ge45 9.96 4.39 14.01; Ge46 12.65 7.08 14.10; Ge47 9.58 9.48 14.15; Ge49 6.17 5.26 15.33; Ge50 6.66 5.17 17.88; Ge52 7.91 3.48 15.03; Ge53 11.85 5.15 15.42; Ge55 11.80 10.44 14.76; Cl73 4.93 3.88 18.38; Cl74 8.25 3.21 17.32"}, "notes_on_the_results": {"doubts": ["Ge50–Ge47 parted between intermediate 1 and intermediate 2, where no saddle was located, so the saddles given are those of other parts of the step.", "Intermediate 2 lies 1.53 eV above intermediate 1. No path up to it was converged, so a higher saddle may lie there.", "By intermediate 2, Ge42–Ge49 parted too. The equation doesn't show that, and the energies include it.", "By the path's end, Ge52–Cl74 formed too. The equation doesn't show that, and the energies include it.", "At saddle 3 none of the step's own bonds is clearly forming or breaking: each is either well beyond a bond's length or little changed by the unstable mode, in which Cl73 moves most. So it's either a very loose saddle or that of another motion on the way, such as a group's turning. Values that rest on it are this path's, and a better path may lie lower."]}, "run_times": ["search for the lowest product with the learned potential PET-MAD and D3(BJ), 2 runs (74 atoms): 84 to 194 s each on 16 vCPUs (AMD EPYC, Intel Xeon).", "r²SCAN+rVV10 relaxation, with the learned potential PET-MAD choosing the steps, 12 runs (71 to 74 atoms): 41 to 687 s each on 16 vCPUs (AMD EPYC, Intel Xeon).", "r²SCAN+rVV10 single point, with a search for lower electronic states, 21 runs (71 to 74 atoms): 114 to 663 s each on 16 vCPUs (AMD EPYC, Intel Xeon).", "r²SCAN+rVV10 relaxation of a molecule in the DFT code, with the learned potential PET-MAD choosing the steps, 3 runs (2 to 3 atoms): 10 to 28 s each on 8 vCPUs (AMD EPYC).", "r²SCAN+rVV10 single point of a molecule in the DFT code, with a search for lower electronic states, 3 runs (2 to 3 atoms): 13 to 25 s each on 8 vCPUs (AMD EPYC).", "relaxations with the learned potential PET-MAD and D3(BJ) (74 atoms): 123 s on 8 vCPUs (AMD EPYC).", "search for the step's paths with the learned potential PET-MAD and D3(BJ), 2 runs (74 atoms): 2,974 to 3,521 s each on 16 vCPUs (AMD EPYC).", "starts for a second search with the learned potential PET-MAD and D3(BJ), 2 runs (74 atoms): 138 to 338 s each on 8 vCPUs (AMD EPYC, Intel Xeon).", "searches for saddles and their ends with a learned potential, and not DFT, 2 runs (74 atoms): 61 to 88 s each on one shared H100.", "single points on a second search's paths with the learned potential PET-MAD and D3(BJ), 2 runs (74 atoms): 52 to 69 s each on 4 vCPUs (AMD EPYC).", "r²SCAN+rVV10 search for saddles and their ends in the DFT code, with the learned potential PET-MAD choosing the steps, 2 runs (74 atoms): 2,698 to 13,540 s each on 16 vCPUs (AMD EPYC).", "first guesses at the step's saddles with the learned potential PET-MAD and D3(BJ) (74 atoms): 281 s on 16 vCPUs (AMD EPYC).", "relaxations with a learned potential, and not DFT (71 atoms): 2 s on one shared H100.", "checks of the proposed structures with the learned potential PET-MAD and D3(BJ) (74 atoms): 21 s on 8 vCPUs (AMD EPYC).", "rev-vdW-DF2 single point of a molecule in the DFT code, with a search for lower electronic states, 2 runs (3 atoms): 19 to 22 s each on 8 vCPUs (AMD EPYC).", "RPBE single point of a molecule in the DFT code, with a search for lower electronic states, 2 runs (3 atoms): 10 to 14 s each on 8 vCPUs (AMD EPYC).", "HSE06-D3(BJ) single point of a molecule in the DFT code, with a search for lower electronic states, 2 runs (3 atoms): 21 s each on 8 vCPUs (AMD EPYC).", "rev-vdW-DF2 single point, with a search for lower electronic states, 3 runs (71 to 74 atoms): 85 to 120 s each on 16 vCPUs (AMD EPYC).", "RPBE single point, with a search for lower electronic states, 3 runs (71 to 74 atoms): 73 to 180 s each on 16 vCPUs (AMD EPYC, Intel Xeon).", "HSE06-D3(BJ) single point, with a search for lower electronic states, 3 runs (71 to 74 atoms): 21 to 22 s each on one H200.", "rev-vdW-DF2 single points on 5 structures in the DFT code, with a search for lower electronic states (74 atoms): 405 s on 16 vCPUs (AMD EPYC).", "RPBE single points on 5 structures in the DFT code, with a search for lower electronic states (74 atoms): 410 s on 16 vCPUs (AMD EPYC).", "HSE06-D3(BJ) single points on 5 structures in the DFT code, with a search for lower electronic states (74 atoms): 100 s on one H200.", "r²SCAN+rVV10 force constants by finite differences in the DFT code, 8 runs (71 to 74 atoms): 1,400 to 2,069 s each on 16 vCPUs (AMD EPYC 9755, Intel Xeon 6975P-C).", "r²SCAN+rVV10 force constants by finite differences in the DFT code, 2 runs (3 atoms): 34 to 70 s each on 8 vCPUs (AMD EPYC)."]}